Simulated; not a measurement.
{"formula": "La2MnAgC", "space_group": "P4/mmm", "property": "altermagnetism and spin splitting", "method": {"name": "r²SCAN", "program": "dft", "known_error": "Its classing of a given order agreed with a second analysis for all 137 antiferromagnets in our tests, so it is as sure as the calculated order and structure."}, "notes": ["In the calculated order, spins are opposed in all of the Mn–Mn pairs at 3.95 Å and in none at 5.36 Å. The real crystal's pattern can be another.", "The remaining notes are on the crystal's structure and ground state.", "r²SCAN can give a metal moments that are too large, or that the real one lacks, and can choose the wrong order."], "structure": {"cell": {"a": 5.357, "c": 3.947}, "sites": [["La", "2e", 0, 0.5, 0.5], ["Mn", "1a", 0, 0, 0], ["Ag", "1c", 0.5, 0.5, 0], ["C", "1b", 0, 0, 0.5]], "relaxed_in": "r²SCAN", "starting_structure": "a calculated one from the Alexandria database"}, "values": {"is_altermagnet": false, "largest_spin_moment_within_a_sphere_μB": 3.01}, "ground_state": {"method": "r²SCAN", "program": "dft", "energy_above_hull_meV_per_atom": 7, "magnetic_order": "antiferromagnetic"}, "notes_on_the_results": {"notes": ["It isn't an altermagnet, since a translation takes one spin's atoms to the other's, which makes the two spins' bands the same at every k-point. None of the orders that were searched is one."]}}